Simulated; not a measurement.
{"formula": "K4TlI5", "space_group": "I4/mmm", "property": "electric field gradients and quadrupole couplings", "method": {"name": "r²SCAN+rVV10", "program": "dft", "known_error": "In our tests on 74 crystals, 83 quadrupole couplings of various elements lay typically 10% from the measured ones, and within 25% four times in five, though small ones can be far off."}, "notes": ["The gradients are for atoms at rest. Vzz is the tensor's principal value of largest size. A coupling is the size of eQVzz/h, for the isotope's tabulated quadrupole moment Q (Stone, IAEA, INDC(NDS)-0833, 2021). A site's number counts its element's sites in the structure's order.", "Spin–orbit coupling is left out, which can move the gradients at and beside Tl and I. In our tests it moved some heavy elements' by next to nothing, and Bi's in Bi₂Se₃ by over half.", "We haven't compared a gradient at Tl with measurement, so the known error doesn't cover it.", "The remaining notes are on the crystal's structure and ground state.", "Without spin–orbit coupling, the gap in r²SCAN+rVV10 of a halide of Tl or Pb is typically about 10% too narrow.", "With spin–orbit coupling a gap in r²SCAN+rVV10 is usually too narrow, so it needn't be nearer the real one than the gap without."], "values": {"sites": {"K1": {"Vzz_1e21_V_per_m2": 0.047, "asymmetry": 0.0, "isotope": "39K", "quadrupole_coupling_size_MHz": 0.069, "highest_NQR_line_MHz": 0.034}, "K2": {"Vzz_1e21_V_per_m2": 0.026, "asymmetry": 0.0, "isotope": "39K", "quadrupole_coupling_size_MHz": 0.038, "highest_NQR_line_MHz": 0.019}, "Tl": {"Vzz_1e21_V_per_m2": 0.46, "asymmetry": 0.0}, "I1": {"Vzz_1e21_V_per_m2": -8.25, "asymmetry": 0.0, "Vzz_axis": "along c (towards a neighbouring K)", "isotope": "127I", "quadrupole_coupling_size_MHz": 137, "highest_NQR_line_MHz": 41.2}, "I2": {"Vzz_1e21_V_per_m2": 3.96, "asymmetry": 0.0, "Vzz_axis": "along c (along its bonds to K and Tl)", "isotope": "127I", "quadrupole_coupling_size_MHz": 65.9, "highest_NQR_line_MHz": 19.8}, "I3": {"Vzz_1e21_V_per_m2": 0.109, "asymmetry": 0.0, "Vzz_axis": "along c (towards a neighbouring K)", "isotope": "127I", "quadrupole_coupling_size_MHz": 1.81, "highest_NQR_line_MHz": 0.543}}}, "structure": {"cell": {"a": 4.944, "c": 35.001}, "sites": [["K", "4e", 0, 0, 0.2001], ["K", "4e", 0, 0, 0.4005], ["Tl", "2a", 0, 0, 0], ["I", "2b", 0, 0, 0.5], ["I", "4e", 0, 0, 0.1], ["I", "4e", 0, 0, 0.3002]], "relaxed_in": "r²SCAN+rVV10", "starting_structure": "a calculated one from the Alexandria database"}, "ground_state": {"method": "r²SCAN+rVV10", "program": "dft", "energy_above_hull_meV_per_atom": 4, "magnetic_order": "none"}, "notes_on_the_results": {"notes": ["By Löwdin's projections, I1's p orbital along the axis of Vzz holds 1.90 electrons, and the two across it 1.75 each on average; I2's p orbital along the axis of Vzz holds 1.84 electrons, and the two across it 1.91 each on average; I3's p orbital along the axis of Vzz holds 1.92 electrons, and the two across it 1.92 each on average. These counts move charge from anions to cations, so they compare only between sites with like neighbours, and to about 0.03 electron. In our tests an imbalance of under 0.2 electron followed the gradient poorly."]}, "run_times": {"this_property": ["r²SCAN+rVV10 single point with electric field gradients (10 atoms, 128 k-points): 26 s on 4 vCPUs (Intel Xeon).", "r²SCAN+rVV10 single point (10 atoms, 128 k-points): 53 s on 4 vCPUs (Intel Xeon).", "Together these used 5.3 vCPU-minutes."]}}